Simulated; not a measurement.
{"material": "amorphous Ta₈₄Al₁₀Nb₆ oxide", "family": "optical oxide films and glasses", "design": {"base": "Ta", "second": "Al", "second_percent": 10, "third": "Nb", "third_percent": 6, "fourth": null, "fourth_percent": 0}, "nominal_atomic_percent": {"Al": 2.94, "Nb": 1.76, "O": 70.59, "Ta": 24.71}, "method": "One cell of this glass, which learned potentials quenched from the melt and DFT then relaxed. One cell's values scatter about the glass's. Springs kept the hot anions from pairing. So fast a quench leaves more disorder than a real glass has, and the composition may really crystallise or unmix. VASP then calculated the cells in r²SCAN+rVV10 at one k-point, without spin. A cell counts as relaxed if no force is over 0.15 eV/Å. A learned potential proposes how the ions follow a strain or a field, and directions in which it slides are pinned. That can leave one cell's modulus a fifth too high. The moduli are Voigt's averages, an upper bound. Neighbours are counted within 1.32 times the cation's usual distance to its three nearest anions, and their means are over the cations. The mean bond length averages each kind of bond's median. The formation energy is from the elements' crystals and molecules, whose runs had their own cutoff and k-meshes, with no correction. The electrons' responses are plain r²SCAN's. The spectrum is of independent electrons on a finer mesh, with the empty bands raised by HSE06's shift. Tauc's line is fitted where α is 30,000 to 200,000 per cm, and no gap is given where it ends well below the cells' lowest transitions. The index is at 633 nm, from ε∞ in a finite field, with that spectrum's dispersion.", "check_against_measurements": {"summary": "Against measurements on dense films and bulk glasses of oxides and oxynitrides, this method's mean error, and its root-mean-square error in a change, were: density 1% low and 5% (45 cases); Young's modulus 18% low and 21% (29 cases); index 1% high and 3% (34 cases); dielectric constant κ 3% low and 37% (76 cases); Tauc gap 13% low and 23% (31 cases, and 1 with no value). Over amorphous materials of all sorts, they were 1% high and 2% for 50 bond lengths, and 1% high and 13% for 53 coordination numbers. No formation energy or thermal conductivity was compared.", "properties": {"density": {"bar": "met", "least_change_taken_as_resolved": "12%"}, "Young's modulus": {"bar": "missed, with an error in a change of 21% (23% among films), against a bar of 11% and 64% for predicting no change", "least_change_taken_as_resolved": "26%"}, "refractive index": {"bar": "missed, with an error in a change of 4.1% among films, against a bar of 3.5% and 19% for predicting no change", "least_change_taken_as_resolved": "7%"}, "dielectric constant κ": {"bar": "missed, with an error in a change of 37% (45% among films), against a bar of 15% and 90% for predicting no change", "least_change_taken_as_resolved": "57%"}, "Tauc gap": {"bar": "missed, with an error in a change of 23%, against a bar of 9% and 39% for predicting no change", "least_change_taken_as_resolved": "26%"}, "mean bond length": {"bar": "missed, with an error in a change of 2.7% among films, against a bar of 2% and 22% for predicting no change", "least_change_taken_as_resolved": "4%"}, "mean coordination number": {"bar": "missed, with an error in a change of 13% (15% among films), against a bar of 10% and 69% for predicting no change", "least_change_taken_as_resolved": "17%"}}}, "atoms_in_the_cell": {"Al": 3, "Nb": 2, "O": 72, "Ta": 25}, "density_g_per_cm3": 6.6, "youngs_modulus_gpa": 90.681, "mean_coordination": 5.533, "mean_bond_length_angstrom": 1.946, "formation_energy_ev_per_atom": -3.024, "bulk_modulus_gpa": 60.11, "shear_modulus_gpa": 36.314, "failures": [], "structure_from_the_learned_potential": {"cubic_cell_side_angstrom": 11.402, "positions_angstrom": {"Al": [[9.42, 2.94, 10.907], [3.39, 3.72, 9.324], [7.289, 9.274, 10.777]], "Nb": [[3.246, 10.021, 0.785], [6.3, 4.69, 11.089]], "O": [[10.127, 5.739, 3.027], [9.35, 11.072, 2.591], [10.895, 10.245, 9.609], [10.747, 3.695, 5.546], [7.633, 7.184, 3.007], [4.422, 8.788, 1.971], [9.101, 2.134, 3.888], [9.72, 4.552, 10.061], [6.392, 0.71, 8.187], [1.819, 4.011, 6.388], [3.685, 5.034, 7.935], [7.457, 11.046, 10.565], [5.797, 9.377, 9.709], [1.124, 1.149, 9.319], [3.383, 2.495, 7.925], [8.173, 4.821, 4.565], [3.321, 8.506, 10.972], [9.438, 1.533, 9.838], [0.007, 2.976, 2.715], [9.258, 7.277, 8.212], [5.642, 1.751, 10.673], [2.406, 10.124, 2.423], [8.598, 4.317, 7.115], [0.051, 0.293, 3.807], [4.589, 11.303, 0.396], [5.699, 4.151, 6.677], [5.407, 8.014, 4.061], [6.675, 6.094, 0.797], [5.512, 7.181, 7.539], [0.105, 3.069, 10.903], [10.893, 10.483, 5.893], [3.015, 11.31, 4.595], [11.352, 0.793, 0.963], [9.816, 8.451, 4.02], [1.964, 10.98, 11.195], [8.854, 9.011, 10.095], [4.989, 3.793, 0.795], [5.02, 6.418, 10.013], [3.074, 2.455, 10.597], [5.112, 10.51, 3.723], [0.324, 8.5, 7.694], [0.179, 5.424, 0.755], [8.271, 10.694, 5.104], [7.691, 3.584, 11.086], [1.397, 1.358, 6.437], [3.091, 8.178, 8.255], [1.672, 6.72, 6.351], [1.11, 5.39, 4.217], [10.256, 6.339, 5.733], [8.41, 1.808, 6.449], [2.551, 1.68, 1.397], [11.167, 5.164, 8.105], [5.171, 3.987, 9.537], [2.664, 7.561, 3.426], [3.877, 11.36, 8.99], [7.572, 7.382, 5.628], [3.882, 5.177, 4.965], [9.246, 2.318, 1.126], [3.861, 8.697, 5.793], [8.724, 10.879, 7.868], [6.098, 1.057, 5.373], [6.743, 8.687, 0.846], [1.628, 9.319, 4.936], [11.34, 7.005, 10.117], [3.781, 2.354, 5.101], [2.078, 4.775, 9.931], [2.016, 10.515, 7.193], [5.015, 1.714, 2.538], [6.323, 9.867, 6.568], [4.703, 6.077, 2.359], [7.288, 5.454, 9.174], [2.233, 4.755, 2.098]], "Ta": [[2.372, 0.819, 8.058], [4.394, 8.058, 9.535], [4.339, 2.032, 0.731], [6.031, 7.492, 2.108], [10.57, 8.35, 9.133], [4.686, 0.891, 4.179], [7.395, 0.245, 6.54], [9.144, 5.407, 8.429], [2.014, 8.525, 6.688], [0.396, 5.298, 6.183], [9.847, 10.268, 4.269], [5.611, 0.17, 9.751], [0.328, 4.995, 10.359], [0.298, 4.77, 2.579], [3.657, 3.809, 6.265], [9.222, 11.126, 9.59], [3.156, 5.803, 3.338], [3.581, 9.278, 3.823], [8.944, 6.625, 4.29], [1.138, 11.271, 5.319], [5.932, 8.211, 5.924], [8.972, 3.31, 5.352], [10.156, 1.415, 2.41], [5.6, 5.295, 8.105], [1.324, 1.434, 11.32]]}}, "structure_relaxed_by_dft": {"cubic_cell_side_angstrom": 11.435, "positions_angstrom": {"Al": [[9.436, 2.943, 10.935], [3.404, 3.725, 9.349], [7.301, 9.304, 10.814]], "Nb": [[3.25, 10.042, 0.786], [6.32, 4.709, 11.119]], "O": [[10.164, 5.779, 3.04], [9.401, 11.106, 2.597], [10.92, 10.259, 9.664], [10.766, 3.708, 5.576], [7.639, 7.184, 3.019], [4.43, 8.819, 1.986], [9.138, 2.145, 3.91], [9.75, 4.536, 10.066], [6.409, 0.687, 8.21], [1.831, 4.039, 6.412], [3.704, 5.046, 7.965], [7.47, 11.071, 10.592], [5.813, 9.407, 9.741], [1.129, 1.145, 9.351], [3.391, 2.507, 7.953], [8.199, 4.839, 4.577], [3.371, 8.538, 10.993], [9.459, 1.524, 9.885], [0.008, 2.997, 2.729], [9.271, 7.305, 8.226], [5.667, 1.753, 10.704], [2.421, 10.162, 2.434], [8.603, 4.354, 7.126], [0.061, 0.319, 3.824], [4.6, 11.321, 0.377], [5.709, 4.171, 6.692], [5.42, 8.044, 4.081], [6.659, 6.133, 0.782], [5.518, 7.215, 7.584], [0.1, 3.063, 10.925], [10.949, 10.5, 5.896], [3.041, 11.339, 4.616], [11.397, 0.804, 0.978], [9.813, 8.472, 4.031], [1.974, 11.003, 11.233], [8.869, 9.04, 10.129], [5.004, 3.808, 0.788], [5.031, 6.424, 10.035], [3.092, 2.458, 10.627], [5.137, 10.541, 3.746], [0.336, 8.538, 7.738], [0.154, 5.426, 0.739], [8.329, 10.741, 5.128], [7.724, 3.614, 11.144], [1.4, 1.374, 6.462], [3.09, 8.204, 8.279], [1.663, 6.763, 6.358], [1.111, 5.405, 4.23], [10.286, 6.362, 5.741], [8.435, 1.819, 6.489], [2.565, 1.681, 1.395], [11.188, 5.18, 8.106], [5.187, 3.999, 9.566], [2.679, 7.591, 3.46], [3.886, 11.402, 9.011], [7.579, 7.393, 5.643], [3.885, 5.168, 4.961], [9.286, 2.327, 1.131], [3.877, 8.732, 5.818], [8.762, 10.904, 7.891], [6.133, 1.045, 5.392], [6.772, 8.726, 0.865], [1.648, 9.357, 4.945], [11.344, 7.01, 10.138], [3.807, 2.343, 5.148], [2.065, 4.753, 9.94], [2.035, 10.555, 7.198], [5.028, 1.71, 2.538], [6.363, 9.897, 6.575], [4.711, 6.105, 2.369], [7.31, 5.45, 9.203], [2.227, 4.798, 2.087]], "Ta": [[2.38, 0.827, 8.083], [4.424, 8.072, 9.538], [4.363, 2.036, 0.731], [6.038, 7.524, 2.118], [10.583, 8.369, 9.159], [4.714, 0.895, 4.195], [7.431, 0.238, 6.574], [9.18, 5.428, 8.442], [2.016, 8.567, 6.716], [0.405, 5.318, 6.178], [9.894, 10.293, 4.278], [5.623, 0.159, 9.789], [0.311, 4.992, 10.372], [0.291, 4.796, 2.575], [3.68, 3.819, 6.289], [9.245, 11.147, 9.633], [3.157, 5.825, 3.345], [3.592, 9.311, 3.849], [8.956, 6.643, 4.307], [1.16, 11.322, 5.328], [5.943, 8.235, 5.946], [8.989, 3.319, 5.376], [10.197, 1.429, 2.424], [5.625, 5.313, 8.136], [1.334, 1.436, 11.351]]}}, "run_times": ["melt and quench on the learned potential PET-MAD-S 1.6 (with VASP's single points, to correct its pressure), 6 runs (102 atoms): 8,109 to 9,781 s each on 4 vCPUs (AMD EPYC).", "r²SCAN+rVV10 relaxation in VASP, 6 runs (102 atoms): 479 to 3,087 s each on 16 vCPUs (AMD EPYC, Intel Xeon).", "r²SCAN response to a field in VASP, 4 runs (102 atoms): 2,315 to 3,016 s each on 16 vCPUs (AMD EPYC).", "r²SCAN+rVV10 force constants in VASP, 4 runs (102 atoms): 488 to 1,052 s each on 16 vCPUs (AMD EPYC, Intel Xeon).", "r²SCAN+rVV10 elastic constants in VASP, 6 runs (102 atoms): 901 to 1,525 s each on 16 vCPUs (AMD EPYC, Intel Xeon).", "HSE06 levels in VASP, 4 runs (102 atoms): 251 to 376 s each on 16 vCPUs (AMD EPYC, Intel Xeon).", "r²SCAN optical spectrum in VASP, 4 runs (102 atoms): 518 to 1,276 s each on 16 vCPUs (AMD EPYC, Intel Xeon)."]}